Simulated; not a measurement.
{"material": "Cmc2₁ MoP₂(010) on Im-3m Cs(110)", "family": "joints between two conductors", "design": {"substrate": "Cs", "film": "MoP2", "fit": 1}, "method": "One abrupt interface between two stoichiometric slabs in vacuum, at 0 K, with the film strained to the substrate. Indices are on the axes of each space group's standard setting. Each crystal was relaxed beforehand in r²SCAN+rVV10 in VASP. The learned potential PET-MAD ranked its faces and endings, and with D3 chose the arrangement, and but for magnetic metals and some other magnets set the film's thinning and inner displacements and each slab's far face, which DFT holds as they are. r²SCAN+rVV10 in our DFT code (PAW, 480 eV, dipole correction) relaxed up to 6 Å on each side of the interface, and the same atoms of each slab alone, for up to three pairs of endings. The values are those of the pair with the highest work of separation less the cost of its two cuts, which is the potential's less what the bare slabs gain in DFT.", "check_against_measurements": {"summary": "The works were compared with published values for 30 pairs. The 6 pairs of solid elements, whose values rest on estimated surface energies, were 0.27 J/m² off (root mean square), but the 24 of a metal on a carbide, nitride or boride, mostly measured as liquid drops and then raised by 28% (the median by which the solid metals' calculated surface energies exceed their liquids' measured surface tensions), were 1.3 J/m² too high on average, and their differences hardly beat predicting none (1.15 against 1.26 J/m²). The work functions of 41 faces, nearly all of elements, were 0.31 eV off, and 0.11 eV too low on average. Works between other compounds, and the distance, are unchecked. About a fifth of the library was added after this comparison: most of its magnets, ordered alloys and semimetals, every crystal of over 24 atoms, and those with Pr, Nd or a noble gas.", "properties": {"work of separation": {"bar": "missed, with an error in a change of 1.18 J/m², against a bar of 0.45 and 1.44 for predicting no change", "least_change_taken_as_resolved": "1.45 J/m²"}, "contact potential": {"bar": "missed, with an error in a change of 0.41 eV, against a bar of 0.30 and 0.82 for predicting no change", "least_change_taken_as_resolved": "0.45 eV"}}}, "warnings": ["Nothing tests how far the two crystals would react in time, or whether this interface could be grown. Other faces, endings or oxygen contents can give very different values."], "caution": "Some of these results are doubtful; see the notes after them.", "substrate": {"formula": "Cs", "space_group": "Im-3m", "lattice_lengths_A": [6.161, 6.161, 6.161], "face": "(110)", "cells_in_the_ending": 1, "outer_planes_before_relaxing": "Cs, Cs at 4.4 Å", "bare_work_function_eV": 2.16}, "film": {"formula": "MoP2", "space_group": "Cmc2_1", "lattice_lengths_A": [3.156, 11.183, 4.99], "face": "(010)", "cells_in_the_ending": 1, "outer_planes_before_relaxing": "P, MoP at 1.3 Å", "on_the_relaxed_bare_face": "each element's outermost atom lies at a depth of 0.0 Å for P and 1.3 Å for Mo", "note": "The lattice lengths are the unstrained crystal's, and the bare levels the strained film's.", "bare_work_function_eV": 4.97}, "fit": "7 cells of MoP₂(010) on 4 of Cs(110), with [10-2] along [1-13], in 107.3 Å² and 138 atoms; the film is strained by −0.2% and −2.4% in the plane and +0.7% along its normal", "values": {"work_of_separation_J_per_m2": 1.08, "shortest_distance_across_A": 3.37, "contact_potential_eV": 2.81}, "standard_errors": {}, "definitions": {"work_of_separation_J_per_m2": "The energy to part the interface into two relaxed slabs, with the film still strained.", "shortest_distance_across_A": "The shortest distance between an atom of the substrate and one of the film.", "contact_potential_eV": "The film's work function less the substrate's, on the bare faces that join."}, "search": ["the learned potential PET-MAD, with D3's dispersion, relaxed 32 placings, and has a work of separation of 1.25 J/m² for this one", "MoP₂ ends, before relaxing and in one cell of its face, in P, MoP at 1.3 Å"], "other_endings": [], "bonding": "shortest distance across 3.37 Å (P–Cs, the film's atom first); contacts within 1.17 times their covalent radii and 0.7 Å of both atoms' shortest: P–Cs 20.5 per nm² at 3.37–4.00 Å, Mo–Cs 3.7 per nm² at 3.67–3.73 Å", "structure": {"cell_A": [[1.778, 10.06, 0.0], [-10.67, 0.0, 0.0], [0.0, 0.0, 40.96]], "symbols": "Cs Cs Cs Cs Cs Cs Cs Cs Cs Cs Cs Cs P Mo P P Mo P P Mo P P Mo P P Mo P P Mo P P Mo P P Mo P P Mo P P Mo P P Mo P P Mo P P Mo P P Mo P P Mo P P Mo P P Mo P P Mo P P Mo P P Mo P P Mo P P Mo P P Mo P P Mo P P Mo P P Mo P P Mo P P Mo P P Mo P P Mo P P Mo P P Mo P P Mo P P Mo P P Mo P P Mo P P Mo P P Mo P P Mo P P Mo P P Mo P P Mo P", "substrate_atoms": 12, "positions_from_the_learned_potential_A": [[-3.56, 10.06, 6.74], [-3.56, 2.52, 11.09], [-3.5, 1.33, 16.3], [-7.11, 5.03, 6.74], [-5.34, 7.55, 11.09], [-7.19, 3.28, 16.29], [-8.89, 10.06, 6.74], [-8.89, 2.52, 11.09], [-7.17, 8.76, 16.32], [-1.78, 5.03, 6.74], [0.0, 7.55, 11.09], [-1.58, 5.88, 16.34], [-8.66, 9.42, 34.22], [-6.64, 9.89, 32.82], [1.23, 7.98, 32.77], [-10.07, 0.07, 31.07], [-7.78, 7.75, 30.84], [0.83, 7.19, 29.61], [-7.31, 8.61, 28.55], [-9.81, 0.57, 27.32], [-8.05, 7.26, 27.05], [-0.81, 0.8, 25.49], [1.49, 8.48, 25.22], [-8.45, 6.45, 23.99], [-8.7, 9.36, 22.94], [-6.63, 9.91, 21.69], [1.22, 7.98, 21.5], [-10.07, 0.07, 19.78], [0.1, 9.18, 19.74], [0.9, 7.29, 18.33], [-2.56, 0.79, 34.22], [-0.54, 1.27, 32.82], [-1.56, 9.42, 32.77], [-2.2, 1.51, 31.07], [0.1, 9.19, 30.84], [-1.96, 8.63, 29.61], [0.56, 10.05, 28.55], [-1.94, 2.01, 27.32], [-0.18, 8.7, 27.05], [-3.6, 2.23, 25.49], [-1.3, 9.92, 25.22], [-0.58, 7.89, 23.99], [-2.6, 0.73, 22.94], [-0.53, 1.29, 21.69], [-1.56, 9.41, 21.49], [-2.21, 1.51, 19.77], [-4.48, 0.56, 19.75], [-1.92, 8.72, 18.34], [-0.28, 5.1, 34.22], [-8.93, 5.58, 32.82], [-1.06, 3.67, 32.77], [0.09, 5.82, 31.07], [-10.06, 3.44, 30.84], [-1.46, 2.88, 29.61], [-9.6, 4.3, 28.55], [0.35, 6.32, 27.32], [0.33, 2.95, 27.05], [-1.32, 6.55, 25.49], [-0.79, 4.17, 25.22], [-0.07, 2.14, 23.99], [-0.31, 5.04, 22.94], [-8.92, 5.6, 21.7], [-1.06, 3.67, 21.49], [0.07, 5.83, 19.77], [-2.2, 4.86, 19.75], [-1.36, 2.98, 18.33], [-5.36, 2.23, 34.22], [-3.34, 2.71, 32.82], [-6.14, 0.8, 32.77], [-4.99, 2.95, 31.07], [-4.47, 0.56, 30.84], [-6.54, 0.01, 29.61], [-4.01, 1.42, 28.55], [-4.73, 3.45, 27.32], [-4.75, 0.08, 27.05], [-6.4, 3.67, 25.49], [-5.87, 1.29, 25.22], [-3.37, 9.33, 23.99], [-5.39, 2.17, 22.94], [-3.33, 2.72, 21.69], [-6.14, 0.79, 21.49], [-5.0, 2.94, 19.76], [-7.28, 2.0, 19.75], [-6.46, 0.13, 18.32], [-3.07, 6.54, 34.22], [-1.05, 7.02, 32.82], [-3.85, 5.11, 32.77], [-2.7, 7.26, 31.07], [-2.19, 4.88, 30.84], [-4.25, 4.32, 29.61], [-1.72, 5.73, 28.55], [-2.44, 7.76, 27.32], [-2.46, 4.39, 27.05], [-4.11, 7.98, 25.49], [-3.59, 5.6, 25.22], [-2.86, 3.58, 23.99], [-3.11, 6.48, 22.94], [-1.04, 7.03, 21.69], [-3.85, 5.1, 21.48], [-2.71, 7.25, 19.77], [-4.98, 6.31, 19.73], [-4.21, 4.41, 18.3], [-8.15, 3.67, 34.22], [-6.13, 4.14, 32.82], [-8.93, 2.23, 32.77], [-7.79, 4.39, 31.07], [-7.27, 2.0, 30.84], [-9.33, 1.45, 29.61], [-6.8, 2.86, 28.55], [-7.53, 4.88, 27.32], [-7.54, 1.52, 27.05], [-9.19, 5.11, 25.49], [-8.67, 2.73, 25.22], [-7.95, 0.7, 23.99], [-8.19, 3.61, 22.94], [-6.12, 4.16, 21.69], [-8.93, 2.23, 21.49], [-7.79, 4.39, 19.77], [0.61, 3.44, 19.74], [-9.31, 1.55, 18.33], [-5.87, 7.98, 34.22], [-3.85, 8.45, 32.82], [-6.65, 6.54, 32.77], [-5.5, 8.7, 31.07], [-4.98, 6.31, 30.84], [-7.05, 5.76, 29.61], [-4.52, 7.17, 28.55], [-5.24, 9.2, 27.32], [-5.26, 5.83, 27.05], [-6.91, 9.42, 25.49], [-6.38, 7.04, 25.22], [-5.66, 5.02, 23.99], [-5.9, 7.92, 22.94], [-3.84, 8.47, 21.69], [-6.64, 6.54, 21.49], [-5.51, 8.71, 19.76], [-7.78, 7.75, 19.76], [-7.01, 5.89, 18.34]], "relaxed_positions_A": [[-3.56, 10.06, 6.74], [-3.56, 2.52, 11.09], [-3.47, 1.27, 16.2], [-7.11, 5.03, 6.74], [-5.34, 7.55, 11.09], [-7.18, 3.26, 16.21], [-8.89, 10.06, 6.74], [-8.89, 2.52, 11.09], [-7.22, 8.75, 16.23], [-1.78, 5.03, 6.74], [0.0, 7.55, 11.09], [-1.6, 5.9, 16.24], [-8.66, 9.41, 34.23], [-6.64, 9.88, 32.83], [1.23, 7.97, 32.78], [-10.07, 0.06, 31.08], [-7.78, 7.74, 30.85], [0.83, 7.18, 29.62], [-7.31, 8.6, 28.56], [-9.81, 0.56, 27.33], [-8.05, 7.25, 27.06], [-0.81, 0.79, 25.5], [1.49, 8.47, 25.23], [-8.46, 6.44, 24.01], [-8.7, 9.35, 22.95], [-6.63, 9.91, 21.68], [1.23, 7.99, 21.49], [-10.07, 0.1, 19.82], [0.09, 9.17, 19.7], [0.9, 7.28, 18.32], [-2.57, 0.78, 34.23], [-0.55, 1.26, 32.83], [-1.57, 9.41, 32.78], [-2.2, 1.5, 31.08], [0.1, 9.18, 30.85], [-1.97, 8.62, 29.62], [0.56, 10.04, 28.56], [-1.94, 2.0, 27.33], [-0.18, 8.69, 27.06], [-3.61, 2.22, 25.5], [-1.3, 9.91, 25.23], [-0.58, 7.88, 24.01], [-2.6, 0.72, 22.94], [-0.54, 1.29, 21.68], [-1.56, 9.42, 21.48], [-2.2, 1.53, 19.81], [-4.49, 0.55, 19.72], [-1.93, 8.7, 18.33], [-0.28, 5.09, 34.23], [-8.93, 5.57, 32.83], [-1.06, 3.66, 32.78], [0.09, 5.81, 31.08], [-10.06, 3.43, 30.85], [-1.46, 2.87, 29.62], [-9.6, 4.29, 28.56], [0.35, 6.31, 27.33], [0.33, 2.94, 27.06], [-1.32, 6.54, 25.5], [-0.79, 4.16, 25.23], [-0.07, 2.13, 24.01], [-0.31, 5.03, 22.95], [-8.92, 5.6, 21.68], [-1.05, 3.67, 21.48], [0.08, 5.85, 19.81], [-2.2, 4.86, 19.71], [-1.37, 2.96, 18.32], [-5.36, 2.22, 34.23], [-3.34, 2.7, 32.83], [-6.14, 0.79, 32.78], [-4.99, 2.94, 31.08], [-4.47, 0.55, 30.85], [-6.54, -0.0, 29.62], [-4.01, 1.41, 28.56], [-4.73, 3.44, 27.33], [-4.75, 0.07, 27.06], [-6.4, 3.66, 25.5], [-5.88, 1.28, 25.23], [-3.37, 9.32, 24.01], [-5.39, 2.16, 22.95], [-3.33, 2.73, 21.68], [-6.13, 0.8, 21.49], [-4.99, 2.96, 19.8], [-7.28, 1.98, 19.72], [-6.46, 0.12, 18.29], [-3.07, 6.53, 34.23], [-1.05, 7.01, 32.83], [-3.85, 5.1, 32.78], [-2.71, 7.25, 31.08], [-2.19, 4.87, 30.85], [-4.25, 4.31, 29.62], [-1.72, 5.72, 28.56], [-2.45, 7.75, 27.33], [-2.46, 4.38, 27.06], [-4.11, 7.97, 25.5], [-3.59, 5.59, 25.23], [-2.87, 3.57, 24.01], [-3.11, 6.47, 22.94], [-1.04, 7.04, 21.68], [-3.85, 5.11, 21.47], [-2.7, 7.27, 19.82], [-5.0, 6.3, 19.69], [-4.22, 4.39, 18.29], [-8.16, 3.66, 34.23], [-6.14, 4.13, 32.83], [-8.93, 2.22, 32.78], [-7.79, 4.38, 31.08], [-7.27, 1.99, 30.85], [-9.33, 1.44, 29.62], [-6.8, 2.85, 28.56], [-7.53, 4.87, 27.33], [-7.54, 1.51, 27.06], [-9.2, 5.1, 25.5], [-8.67, 2.72, 25.23], [-7.95, 0.69, 24.01], [-8.19, 3.6, 22.94], [-6.12, 4.17, 21.67], [-8.93, 2.24, 21.48], [-7.78, 4.4, 19.81], [0.6, 3.43, 19.71], [-9.32, 1.53, 18.32], [-5.87, 7.97, 34.23], [-3.85, 8.44, 32.83], [-6.65, 6.53, 32.78], [-5.5, 8.69, 31.08], [-4.98, 6.3, 30.85], [-7.05, 5.75, 29.62], [-4.52, 7.16, 28.56], [-5.24, 9.19, 27.33], [-5.26, 5.82, 27.06], [-6.91, 9.41, 25.5], [-6.38, 7.03, 25.23], [-5.66, 5.01, 24.01], [-5.9, 7.91, 22.95], [-3.84, 8.47, 21.68], [-6.64, 6.55, 21.48], [-5.49, 8.74, 19.79], [-7.79, 7.75, 19.73], [-7.02, 5.88, 18.33]], "largest_force_eV_per_A": 0.063}, "notes_on_the_results": {"warnings": ["The joined cell has rearranged, moving an atom of Cs in Cs by 2.4 Å, and another search could end elsewhere."]}, "run_times": ["structure search with the learned potential PET-MAD and D3 (138 atoms): 266 s on 16 vCPUs (AMD EPYC).", "r²SCAN+rVV10 relaxation of a slab in our DFT code, 2 runs (12 to 138 atoms): 33 to 1,785 s each on 16 vCPUs (AMD EPYC, Intel Xeon).", "r²SCAN+rVV10 single point of a slab in our DFT code, 2 runs (12 to 138 atoms): 50 to 2,336 s each on 16 vCPUs (AMD EPYC).", "r²SCAN+rVV10 relaxation of a slab in our DFT code (126 atoms): 197 s on 16 vCPUs (Intel Xeon).", "r²SCAN+rVV10 single point of a slab in our DFT code (126 atoms): 152 s on 16 vCPUs (AMD EPYC)."]}